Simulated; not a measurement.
{"reaction": "Rh(EtCp)(CO)2 + H2 → RhH(CO)2 + EtCpH", "what": "Exchange of EtCp in dicarbonyl(ethylcyclopentadienyl)rhodium with H2, in the gas", "ligands": {"EtCp": "ethylcyclopentadienyl", "CO": "carbonyl"}, "about": "Each species is calculated as one uncharged molecule in vacuum, in its lowest form found, whatever its form in a real solid, liquid or vapour. Molecules are chosen to fill series, and some have never been made.", "series": ["Exchange of X in Rh(CO)2X with H2, in the gas"], "method": {"program": "The DFT code, in Gaussian basis sets, with all electrons and scalar relativity (X2C).", "structures": "Shapes, conformers and spins were searched with the learned potential OrbMol-v2. The lowest few of each spin were then relaxed in PBE0-D3(BJ), which also gave the harmonic vibrations. That used x2c-TZVPPall on C and H, and the energies' basis on other atoms.", "energies": "Single points on those structures, each with a search for lower electronic states, in x2c-TZVPPall (quadruple zeta from K on) with added diffuse functions, and with no counterpoise correction. Open shells are unrestricted, and so is a singlet where that lowers it. Each species has the spin that is lowest in ωB97M-V, which is the main method. ωB97M(2) is a double hybrid. Its second-order term can fail badly for a partly filled d shell, above all in the first row.", "CCSD(T)": "On restricted Hartree–Fock orbitals, in x2c-TZVPPall, plus MP2's change on going to x2c-QZVPPall with added diffuse functions. Hf to Hg instead have cc-pwCVTZ-PP and cc-pwCVQZ-PP, with core potentials. The valence is correlated, with any shells just under it, and the rest is frozen. It isn't extrapolated to a complete basis.", "thermal_terms": "An ideal gas at 1 bar, of rigid rotors with PBE0-D3(BJ)'s unscaled harmonic vibrations. The entropy of modes under about 100 cm⁻¹ is damped by Grimme's formula. Only one conformer counts, so entropies and free energies of floppy molecules are rough. All the methods share these terms, and the spin–orbit shift.", "charges_and_bond_orders": "Intrinsic charges and spin populations come from the DFT code's own form of intrinsic atomic orbitals, and bond orders are Wiberg–Mayer indices in similar orbitals.", "spin_orbit_coupling": "Its shift is that of self-consistent two-component PBE0, in a triple-zeta basis with spin–orbit core potentials on heavy atoms. A light degenerate radical has its first-order lowering instead, and a free F, Cl or Br atom has its hydride's shift plus that lowering (an atom's from the DFT code's built-in PBE atom)."}, "check_against_measurements": "This reaction counts as unchecked, as the check had too few cases like it. On 30 measured exchange enthalpies (nearly all the mean, per ligand, of replacing all of a centre's halides, methyls or hydrides with HF or water), ωB97M-V is off by a mean of 5 kJ/mol (11%), and passes the marks that were set beforehand.", "check_of_the_search": "Of 139 random reactions that were searched again, with 2.5 times the effort and other random starts, 0 of 263 species and 2 of 32 saddles came out over 4 kJ/mol lower. The largest fall in a barrier was 41 kJ/mol (13%). The reaction enthalpies moved by a mean of 0.1 kJ/mol (0.04%). That leaves out 1 whose repeat hadn't ended.", "products_less_reactants": {"enthalpy_at_298_K_kJ_per_mol": {"ωB97M-V": 171.5, "PBE0-D3(BJ)": 174.0, "r²SCAN-D4": 185.4, "ωB97M(2)": 210.1, "CCSD(T)": 192.2}, "agreement": "The 5 values agree on its sign. They span 39 kJ/mol, or 22% of ωB97M-V's.", "its_parts_kJ_per_mol": {"ωB97M-V electronic energy": 163.5, "spin–orbit shift": 0.0, "PBE0-D3(BJ) zero-point energy": 12.6, "heating to 298 K": -4.5}, "PBE0-D3(BJ)_entropy_at_298_K_J_per_mol_K": 76, "ωB97M-V_Gibbs_energy_at_1_bar_kJ_per_mol": {"298 K": 149, "500 K": 133, "700 K": 118}, "D3(BJ)_dispersion's_part_of_PBE0's_value_kJ_per_mol": 16.2}, "barrier": {"path": "One step, in the reactant's spin, in which one molecule of the co-reactant binds to the centre, and passes a hydrogen to the leaving ligand's donor atom. No other mechanism was searched, and one may be faster. Oxidative addition followed by reductive elimination, a common path on a centre with d electrons to spare, wasn't searched.", "search": "It's the lowest found in 24 tries with the learned potential OrbMol-v2, refined in PBE0-D3(BJ). Only the potential's own saddle, which lies close by, was followed downhill to both sides.", "check_against_measurements": "This kind of step is unchecked, as the check had no such case. A check on 9 measured activation energies (of β-hydride elimination from alkyls of B, Al and Ga, and of the decay of SiH4, Si2H6 and GeH4) missed its marks, as only 5 gave a saddle in PBE0. With ωB97M-V added for such saddles, 9 of the same cases give one, and ωB97M-V is off by a mean of 10 kJ/mol (6.3%), and most on Si2H6, whose saddle lies under its products. Its changes between like molecules are 83% off, and too few are clear for a verdict.", "notes": ["In enthalpy the saddle lies below the separate products, so parting those takes more than this barrier."], "from_the_separate_reactants_to_the_saddle_without_tunnelling": {"enthalpy_at_298_K_kJ_per_mol": {"ωB97M-V": 156.3, "PBE0-D3(BJ)": 136.1, "r²SCAN-D4": 135.2, "ωB97M(2)": 168.4, "CCSD(T)": 163.1}, "agreement": "The 5 values agree on its sign. They span 33 kJ/mol, or 21% of ωB97M-V's.", "its_parts_kJ_per_mol": {"ωB97M-V electronic energy": 157.6, "spin–orbit shift": 0.0, "PBE0-D3(BJ) zero-point energy": 4.8, "heating to 298 K": -6.1}, "PBE0-D3(BJ)_entropy_at_298_K_J_per_mol_K": -112, "ωB97M-V_Gibbs_energy_at_1_bar_kJ_per_mol": {"298 K": 190, "500 K": 214, "700 K": 240}, "D3(BJ)_dispersion's_part_of_PBE0's_value_kJ_per_mol": -3.5}, "saddle_in_PBE0-D3(BJ)": {"imaginary_wavenumber_cm⁻¹": 1129, "breaking": [{"bond": "H–H", "length_Å": 1.085, "order": 0.36}, {"bond": "Rh–C", "length_Å": 2.861, "order": 0.06}], "forming": [{"bond": "C–H", "length_Å": 1.442, "order": 0.39}, {"bond": "Rh–H", "length_Å": 1.676, "order": 0.34}], "moving_hydrogen's_intrinsic_charge_e": 0.14, "centre's_intrinsic_charge_e": 0.36, "atoms_Å": "Rh 0.000 0.000 0.000; C 1.481 -1.429 1.987; C 1.436 -2.807 1.659; C 2.624 -3.688 1.458; C 3.263 -3.523 0.082; C 0.123 -3.113 1.317; C -0.701 -1.994 1.530; C 0.091 -0.931 2.008; H 2.307 -0.928 2.475; H 2.316 -4.728 1.592; H 3.370 -3.483 2.232; H 4.113 -4.197 -0.038; H 3.623 -2.502 -0.066; H 2.545 -3.738 -0.711; H -0.209 -4.062 0.920; H -1.777 -1.978 1.433; H -0.242 -0.138 2.664; C 0.165 0.699 -1.708; O 0.300 1.127 -2.754; C -1.311 1.261 0.480; O -2.108 2.028 0.745; H 1.222 -1.059 -0.442; H 1.537 -1.053 0.596"}}, "rates": {"method": "Transition-state theory for this one path, with no tunnelling or recrossing, for a free precursor molecule in 100 Pa of the co-reactant. It's capped where the step or its reverse would outrun the collisions of hard spheres 5 Å across. Oxidative addition followed by reductive elimination, a common path on a centre with d electrons to spare, wasn't searched. It's the forward rate alone, in the high-pressure limit, so a small molecule at a reactor's pressure can be far slower, and a surface far faster. The rates aren't checked against measurements, and an error of 10 kJ/mol changes one 8-fold at 300 °C. The methods share their entropies, whose error can be tenfold too, and isn't in the spread.", "200 °C": {"log10_of_the_rate_per_s": {"ωB97M-V": -13.3, "PBE0-D3(BJ)": -11.1, "r²SCAN-D4": -11.0, "ωB97M(2)": -14.6, "CCSD(T)": -14.0}, "spread_across_methods_in_powers_of_ten": 3.7, "in_ωB97M-V": {"set_by": "the saddle", "ΔH_kJ_per_mol": 154, "log10_of_the_prefactor_of_exp(−ΔH/RT)_per_s": 3.7}}, "300 °C": {"log10_of_the_rate_per_s": {"ωB97M-V": -10.3, "PBE0-D3(BJ)": -8.5, "r²SCAN-D4": -8.4, "ωB97M(2)": -11.4, "CCSD(T)": -10.9}, "spread_across_methods_in_powers_of_ten": 3.0, "in_ωB97M-V": {"set_by": "the saddle", "ΔH_kJ_per_mol": 153, "log10_of_the_prefactor_of_exp(−ΔH/RT)_per_s": 3.6}}, "400 °C": {"log10_of_the_rate_per_s": {"ωB97M-V": -8.2, "PBE0-D3(BJ)": -6.6, "r²SCAN-D4": -6.6, "ωB97M(2)": -9.2, "CCSD(T)": -8.7}, "spread_across_methods_in_powers_of_ten": 2.6, "in_ωB97M-V": {"set_by": "the saddle", "ΔH_kJ_per_mol": 153, "log10_of_the_prefactor_of_exp(−ΔH/RT)_per_s": 3.6}}}, "species": [{"species": "Rh(EtCp)(CO)2", "name": "dicarbonyl(ethylcyclopentadienyl)rhodium", "formula": "C9H9O2Rh", "spin": "singlet", "spins_tried": ["singlet", "triplet"], "starts_relaxed": {"by the learned potential": 38, "by DFT, until clearly higher": 5}, "in_PBE0-D3(BJ)": {"bonds_to_the_centre": [{"ligand": "EtCp", "count": 1, "binds": "by 5 of its 5 possible donor atoms", "distances_Å": {"Rh–C": [2.225, 2.258, 2.278, 2.282, 2.285]}, "sum_of_those_bonds'_orders": 0.95, "ligand's_intrinsic_charge_e": -0.35}, {"ligand": "CO", "count": 2, "distances_Å": {"Rh–C": 1.846}, "bond_order": 1.02, "relaxed_force_constant_N_per_m": 336, "ligand's_intrinsic_charge_e": -0.1}], "angles_degrees": {"C–Rh–C": [89], "C–Rh–EtCp": [135, 136]}, "centre's_charge_e": {"intrinsic": 0.54, "Bader": 0.47}, "dipole_moment_D": 3.12, "highest_filled_level_eV": -5.93, "orbital_gap_eV": 4.93, "zero_point_energy_kJ_per_mol": 414.0, "entropy_at_298_K_J_per_mol_K": 464, "strongest_harmonic_infrared_bands_[cm⁻¹,km/mol]": [[524, 51], [823, 55], [2079, 880], [2139, 901], [3132, 47]], "atoms_Å": "Rh 0.000 0.000 0.000; C 1.106 -0.710 1.860; C 1.057 -1.782 0.898; C 2.254 -2.473 0.328; C 2.041 -3.086 -1.045; C -0.303 -2.144 0.731; C -1.083 -1.240 1.496; C -0.203 -0.388 2.240; H 2.010 -0.239 2.214; H 2.556 -3.255 1.034; H 3.085 -1.764 0.296; H 2.952 -3.572 -1.396; H 1.757 -2.323 -1.772; H 1.252 -3.839 -1.028; H -0.683 -2.927 0.095; H -2.160 -1.241 1.566; H -0.500 0.382 2.933; C 1.168 0.624 -1.287; O 1.893 1.002 -2.084; C -1.305 1.103 -0.703; O -2.112 1.782 -1.142"}}, {"species": "H2", "name": "hydrogen", "formula": "H2", "smiles": "[H][H]", "spin": "singlet"}, {"species": "RhH(CO)2", "name": "dicarbonylhydridorhodium", "formula": "C2HO2Rh", "spin": "singlet", "spins_tried": ["singlet", "triplet"], "starts_relaxed": {"by the learned potential": 22, "by DFT, until clearly higher": 11}, "in_PBE0-D3(BJ)": {"bonds_to_the_centre": [{"ligand": "H", "count": 1, "distances_Å": {"Rh–H": 1.515}, "bond_order": 0.87, "relaxed_force_constant_N_per_m": 295, "ligand's_intrinsic_charge_e": -0.01}, {"ligand": "CO", "count": 2, "distances_Å": {"Rh–C": 1.893}, "bond_order": 0.87, "relaxed_force_constant_N_per_m": 237, "ligand's_intrinsic_charge_e": -0.06}], "angles_degrees": {"C–Rh–C": [154], "C–Rh–H": [82]}, "centre's_charge_e": {"intrinsic": 0.12, "Bader": 0.26}, "dipole_moment_D": 1.54, "highest_filled_level_eV": -6.61, "orbital_gap_eV": 3.95, "zero_point_energy_kJ_per_mol": 60.6, "entropy_at_298_K_J_per_mol_K": 331, "strongest_harmonic_infrared_bands_[cm⁻¹,km/mol]": [[164, 12], [416, 108], [2105, 1925], [2185, 63], [2248, 22]], "atoms_Å": "Rh 0.000 0.000 0.000; H 1.392 -0.580 -0.145; C 0.860 1.545 -0.677; O 1.507 2.430 -0.972; C -0.192 -1.450 1.201; O -0.146 -2.276 1.980"}}, {"species": "EtCpH", "name": "1-ethylcyclopentadiene", "formula": "C7H10", "smiles": "CCC1=CC=CC1", "spin": "singlet"}], "run_times": ["search over shapes, conformers and spins, with the learned potential OrbMol-v2, 4 runs (2 to 21 atoms): 10 to 132 s each on 4 vCPUs (AMD EPYC).", "PBE0-D3(BJ) relaxations and vibrations, in the DFT code, 2 runs (17 to 21 atoms): 26 to 1,231 s each on 8 vCPUs (AMD EPYC).", "single points in four functionals, with PBE0's charges and bond orders, in the DFT code, 2 runs (17 to 21 atoms): 40 to 198 s each on 8 vCPUs (AMD EPYC).", "PBE0-D3(BJ) relaxations and vibrations, in the DFT code, 2 runs (2 to 6 atoms): 3 to 1,286 s each on 4 vCPUs (AMD EPYC).", "single points in four functionals, with PBE0's charges and bond orders, in the DFT code, 2 runs (2 to 6 atoms): 10 to 144 s each on 4 vCPUs (AMD EPYC).", "PBE0 single points without and with spin–orbit coupling, in the DFT code, 2 runs (21 to 23 atoms): 21 to 24 s each on 8 vCPUs (AMD EPYC).", "CCSD(T) in a triple-zeta basis, and MP2 in a quadruple-zeta one, in the DFT code (21 atoms): 33 s on one H200.", "PBE0 single points without and with spin–orbit coupling, in the DFT code, 3 runs (2 to 17 atoms): 3 to 10 s each on 4 vCPUs (AMD EPYC).", "CCSD(T) in a triple-zeta basis, and MP2 in a quadruple-zeta one, in the DFT code (2 atoms): 3 s on 4 vCPUs (AMD EPYC).", "CCSD(T) in a triple-zeta basis, and MP2 in a quadruple-zeta one, in the DFT code (6 atoms): 28 s on 8 vCPUs (AMD EPYC).", "CCSD(T) in a triple-zeta basis, and MP2 in a quadruple-zeta one, in the DFT code (17 atoms): 94 s on 16 vCPUs (AMD EPYC).", "search for the saddle point, with the learned potential OrbMol-v2 (23 atoms): 604 s on 4 vCPUs (AMD EPYC).", "PBE0-D3(BJ) saddle search and vibrations, in the DFT code (23 atoms): 190 s on 16 vCPUs (AMD EPYC).", "single points in four functionals, with PBE0's charges and bond orders, in the DFT code (23 atoms): 207 s on 16 vCPUs (AMD EPYC).", "CCSD(T) in a triple-zeta basis, and MP2 in a quadruple-zeta one, in the DFT code (23 atoms): 41 s on one H100."]}